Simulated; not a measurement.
{"formula": "Ba2HoCu3O6", "space_group": "P4/mmm", "property": "band gap", "method": {"name": "HSE06, without phonons or spin–orbit coupling", "program": "our DFT code", "known_error": "In our tests on nine magnetic oxides of copper, HSE06's gap was always wider than the measured one, by 1.4 eV on average."}, "notes": ["Whether the gap is direct is judged in the zone of the magnetic cell, which is twice as large as the crystal's primitive cell and folds its bands.", "Real 4f levels can lie within the gap, and absorb light below it.", "The remaining notes are on the crystal's structure and ground state.", "Ho is calculated as trivalent, with its 4f electrons held in the core, so their moment and levels are left out. Its PAW file is pslibrary's, regenerated with an added f projector that was set by agreement with VASP.", "r²SCAN can choose the wrong magnetic order, or give one to a crystal that really has none."], "values": {"band_gap_eV": 2.39, "gap_type": "indirect", "least_direct_gap_eV": 3.04, "sizes_of_the_largest_moments_within_atomic_spheres_μB": {"Cu": 0.67}}, "structure": {"cell": {"a": 3.838, "c": 11.886}, "sites": [["Ba", "2g", 0, 0, 0.3056], ["Ho", "1a", 0, 0, 0], ["Cu", "1d", 0.5, 0.5, 0.5], ["Cu", "2h", 0.5, 0.5, 0.1334], ["O", "2h", 0.5, 0.5, 0.3488], ["O", "4i", 0, 0.5, 0.1191]], "relaxed_in": "r²SCAN", "starting_structure": "a calculated one from the Materials Project"}, "ground_state": {"method": "r²SCAN", "program": "our DFT code", "energy_above_hull_meV_per_atom": 0, "band_gap_eV": 0.17, "magnetic_order_without_4f_moments": "antiferromagnetic"}, "run_times": {"this_property": ["Our DFT code, HSE06 single point with band energies (24 atoms, 18 k-points, bands at 4 k-points, spin-polarised): 4.4 min on 16 vCPUs (AMD EPYC)."]}}